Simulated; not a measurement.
{"formula": "Ag7AsS6", "space_group": "P2_13", "property": "the gap in a hybrid made for molecules, with unscreened exchange at long range", "method": {"name": "a long-range corrected hybrid, starting from the crystal as relaxed in r²SCAN", "program": "dft", "settings": {"hybrid": "CAM-B3LYP"}, "run_in": "CAM-B3LYP", "as_run": ["The DFT code calculated the crystal as relaxed in r²SCAN, with no atom moved, in CAM-B3LYP, which has 19% exact exchange at short range and 65% at long range, with parameters fitted to molecules."], "in_general": "CAM-B3LYP (Yanai et al., 2004) and LC-ωPBE (Vydrov and Scuseria, 2006) lack a crystal's screening. Spin–orbit coupling and zero-point motion are left out. Allowing for those, in our tests CAM-B3LYP's gaps were 1 to 3 eV too wide in semiconductors and main-group oxides, and LC-ωPBE's 4 to 5, reaching 5 and 7 with partly filled d shells. CAM-B3LYP was within about 1 eV in alkali halides and alkaline-earth fluorides. The DFT code gives the levels and the moments. Our own scripts find the band edges, taking levels between the k-mesh's points from a like hybrid of shorter range."}, "notes": ["The DFT code calculated the crystal as relaxed in r²SCAN, with no atom moved, in CAM-B3LYP, which has 19% exact exchange at short range and 65% at long range, with parameters fitted to molecules."], "structure": {"cell": {"a": 10.51}, "sites": [["Ag", "4a", 0.349, 0.349, 0.349], ["Ag", "12b", 0.0126, 0.2792, 0.0097], ["Ag", "12b", 0.0742, 0.8998, 0.7353], ["As", "4a", 0.7482, 0.7482, 0.7482], ["S", "4a", 0.217, 0.217, 0.217], ["S", "4a", 0.4819, 0.4819, 0.4819], ["S", "4a", 0.8691, 0.8691, 0.8691], ["S", "12b", 0.1294, 0.1219, 0.8631]], "relaxed_in": "r²SCAN", "starting_structure": "a measured one from the Crystallography Open Database"}, "values": {"band_gap_by_CAM-B3LYP_in_eV": 4.17}, "notes_on_the_results": {"notes": ["Band gap (CAM-B3LYP): 4.17 eV, direct, at Γ. r²SCAN's own gap is 0.83 eV, and direct."]}, "run_times": {"this_calculation": ["CAM-B3LYP single point (56 atoms, 4 k-points): 2.5 min on 32 vCPUs (AMD EPYC).", "The DFT code, double-range-separated hybrid single point with band energies (56 atoms, 4 k-points, bands at 3 k-points): 9.6 min on 32 vCPUs (Intel Xeon).", "Together these used 6.4 vCPU-hours."]}}